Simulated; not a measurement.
{"formula": "AgCuF5", "space_group": "Cmcm", "property": "phonon spectrum", "method": {"name": "harmonic phonons by finite displacements in r²SCAN+rVV10", "program": "Our DFT code for the forces and phonopy 4.13 for the interpolation, with our own scripts for the force constants and sums", "known_error": "In our tests of r²SCAN, 11 of 136 crystals with a measured structure had an imaginary mode, and in 7 crystals whose lowest mode was at 20i to 73i cm⁻¹, VASP's lay within 9 cm⁻¹ of it."}, "notes": ["The force constants are from frozen waves at 6 distinct wavevectors, on a superlattice that is at least 11 Å across. The softest waves were calculated again with more k-points.", "The electrons are smeared by 0.15 eV, which weakens any anomaly that comes from the Fermi surface.", "The zone's boundary is listed only where a wave doubles the cell.", "The forces are those of its calculated ferrimagnetic order at 0 K.", "The k-points can move a metal's low modes far: in our tests a denser mesh raised one by half in one metal, and made a large imaginary one real in another.", "The spectrum is that of this magnetic state, and weak moments that the real metal lacks could hide an instability.", "The dispersion's lines are in the reciprocal axes of the conventional cell, and run from Γ up to the wave that doubles the primitive cell. A point with * is interpolated, which is least sure for the lowest branches, and can make a real mode imaginary.", "A negative frequency is an imaginary one.", "Wavevectors q are in the reciprocal axes of the conventional cell. After ≡ comes the shortest equivalent one.", "The remaining notes are on the crystal's structure and ground state.", "Without a U, r²SCAN+rVV10 can turn an insulating oxide or halide with moments into a metal.", "r²SCAN+rVV10 can give a metal moments that are too large, or that the real one lacks, and can choose the wrong order."], "caution": "Some of these results are doubtful; see the notes after them.", "values": {"has_imaginary_modes": true, "most_imaginary_frequency_cm-1": -44, "most_imaginary_at": "q = (1, 0, 0) ≡ (0, 1, 0)", "highest_frequency_cm-1": 543, "optical_frequencies_at_gamma_cm-1": [-30, 34, 67, 77, 87, 87, 100, 109, 157, 169, 179, 198, 201, 205, 215, 220, 225, 234, 261, 280, 288, 305, 322, 327, 339, 343, 367, 371, 395, 424, 433, 438, 476, 480, 494, 509, 529, 536, 543], "frequencies_at_zone_boundary_cm-1": {"q = (1, 0, 0) ≡ (0, 1, 0)": [-44, -28, -27, 6, 57, 84, 86, 86, 110, 120, 128, 165, 166, 174, 197, 203, 204, 213, 221, 241, 250, 252, 256, 280, 289, 309, 316, 319, 343, 388, 389, 402, 424, 433, 434, 480, 482, 499, 514, 530, 537, 541], "q = (1, 0, 1/2) ≡ (0, 1, 1/2)": [-34, -34, 60, 60, 68, 68, 85, 85, 126, 126, 135, 135, 150, 150, 192, 192, 222, 222, 246, 246, 249, 249, 272, 272, 292, 292, 317, 317, 352, 352, 389, 389, 434, 434, 455, 455, 497, 497, 519, 519, 537, 537], "q = (0, 0, 1/2)": [-24, -24, 31, 31, 72, 72, 90, 90, 92, 92, 134, 134, 151, 151, 196, 196, 220, 220, 230, 230, 251, 251, 298, 298, 299, 299, 331, 331, 343, 343, 378, 378, 429, 429, 451, 451, 497, 497, 516, 516, 538, 538], "q = (1/2, 1/2, 1/2)": [48, 48, 70, 70, 79, 79, 113, 113, 119, 119, 140, 140, 146, 146, 182, 182, 188, 188, 244, 244, 257, 257, 275, 275, 303, 303, 334, 334, 350, 350, 376, 376, 421, 421, 446, 446, 493, 493, 523, 523, 538, 538], "q = (1/2, 1/2, 0)": [55, 68, 74, 84, 89, 90, 94, 106, 119, 124, 133, 135, 149, 160, 167, 174, 188, 190, 204, 231, 263, 264, 280, 285, 299, 319, 327, 332, 342, 363, 367, 380, 409, 414, 472, 474, 505, 506, 508, 521, 530, 532]}, "dispersion_cm-1": {"(ζ, 0, 0)": {"ζ = 0": [-30, 0, 0, 0, 34, 67, 77, 87, 87, 100, 109, 157, 169, 179, 198, 201, 205, 215, 220, 225, 234, 261, 280, 288, 305, 322, 327, 339, 343, 367, 371, 395, 424, 433, 438, 476, 480, 494, 509, 529, 536, 543], "ζ = 1/2*": [50, 71, 71, 81, 88, 88, 92, 106, 119, 133, 133, 134, 147, 161, 167, 174, 188, 190, 203, 228, 261, 269, 278, 298, 302, 302, 321, 338, 347, 362, 366, 380, 411, 414, 472, 474, 505, 506, 508, 521, 529, 532], "ζ = 1": [-44, -28, -27, 6, 57, 84, 86, 86, 110, 120, 128, 165, 166, 174, 197, 203, 204, 213, 221, 241, 250, 252, 256, 280, 289, 309, 316, 319, 343, 388, 389, 402, 424, 433, 434, 480, 482, 499, 514, 530, 537, 541]}, "(0, ζ, 0)": {"ζ = 0": [-30, 0, 0, 0, 34, 67, 77, 87, 87, 100, 109, 157, 169, 179, 198, 201, 205, 215, 220, 225, 234, 261, 280, 288, 305, 322, 327, 339, 343, 367, 371, 395, 424, 433, 438, 476, 480, 494, 509, 529, 536, 543], "ζ = 1/2*": [-39, -26, -18, 25, 44, 80, 81, 87, 106, 109, 109, 162, 167, 176, 197, 203, 205, 213, 222, 230, 240, 258, 271, 281, 305, 314, 320, 323, 342, 381, 382, 398, 424, 433, 437, 478, 481, 497, 511, 529, 537, 542], "ζ = 5/6*": [-45, -26, -22, -10, 56, 85, 85, 85, 110, 118, 125, 165, 166, 174, 197, 203, 205, 213, 222, 238, 248, 256, 256, 280, 291, 310, 316, 319, 343, 387, 388, 402, 424, 433, 434, 480, 482, 499, 514, 530, 537, 541], "ζ = 1": [-44, -28, -27, 6, 57, 84, 86, 86, 110, 120, 128, 165, 166, 174, 197, 203, 204, 213, 221, 241, 250, 252, 256, 280, 289, 309, 316, 319, 343, 388, 389, 402, 424, 433, 434, 480, 482, 499, 514, 530, 537, 541]}, "(0, 0, ζ)": {"ζ = 0": [-30, 0, 0, 0, 34, 67, 77, 87, 87, 100, 109, 157, 169, 179, 198, 201, 205, 215, 220, 225, 234, 261, 280, 288, 305, 322, 327, 339, 343, 367, 371, 395, 424, 433, 438, 476, 480, 494, 509, 529, 536, 543], "ζ = 1/4*": [-37, 8, 30, 47, 51, 63, 80, 85, 89, 98, 119, 148, 150, 172, 197, 200, 215, 220, 227, 229, 233, 272, 272, 292, 304, 319, 328, 333, 339, 361, 371, 386, 430, 433, 433, 468, 487, 503, 504, 525, 539, 539], "ζ = 1/2": [-24, -24, 31, 31, 72, 72, 90, 90, 92, 92, 134, 134, 151, 151, 196, 196, 220, 220, 230, 230, 251, 251, 298, 298, 299, 299, 331, 331, 343, 343, 378, 378, 429, 429, 451, 451, 497, 497, 516, 516, 538, 538]}}, "density_of_states": {"bin_width_cm-1": 40, "percent_of_modes": [2, 10, 10, 8, 9, 7, 8, 7, 8, 6, 5, 5, 7, 7], "percent_imaginary": 1.2}, "mean_frequency_cm-1": null, "zero_point_energy_meV_per_atom": null, "vibrational_entropy_J_per_K_mol_atoms": null, "isochoric_heat_capacity_J_per_K_mol_atoms": null}, "structure": {"cell": {"a": 5.617, "b": 10.146, "c": 7.109}, "sites": [["Ag", "4c", 0, 0.366, 0.25], ["Cu", "4a", 0, 0, 0], ["F", "4c", 0, 0.07, 0.25], ["F", "16h", 0.2389, 0.1245, 0.5523]], "relaxed_in": "r²SCAN+rVV10", "starting_structure": "a calculated one from the Alexandria database"}, "ground_state": {"method": "r²SCAN+rVV10", "program": "our DFT code", "energy_above_hull_meV_per_atom": 55, "magnetic_order": "ferrimagnetic"}, "notes_on_the_results": {"notes": ["There are imaginary modes at 4 of the 6 wavevectors that were calculated. The lowest calculated mode is 44i cm⁻¹ at the zone-boundary point q = (1, 0, 0) ≡ (0, 1, 0). It has 70% of its kinetic energy on F and 30% on Ag. F moves furthest. So in r²SCAN the crystal would distort at 0 K, but that functional can invent such a mode in a magnetic metal. In our test it gave a stable ferromagnet (hcp Co) a mode of about 250i cm⁻¹ in two codes, where PBEsol has a real one at 266 cm⁻¹.", "The sums over the modes don't count as values, since they need every mode to be real. With every imaginary mode, which is 1.2% of all, taken as a real one of the same size, the sums over the zone give a mean frequency of 268 cm⁻¹, a zero-point energy of 49.8 meV per atom, and at 298 K an entropy of 26.6 and a heat capacity of 21.1 J/(K·mol of atoms).", "It's calculated as a metal, without LO–TO splitting, so if the real crystal has a gap, the top of each band of modes may be too low.", "The remaining notes are on the crystal's structure and ground state.", "Another structure of this formula, one built by analogy with a form of CuAuF₅, in space group P-1, lies 53 meV per atom below the crystal."]}, "run_times": {"this_property": ["Our DFT code, r²SCAN+rVV10 single point, 94 runs (spin-polarised): from 23 s (14 atoms, 256 k-points) to 5.9 min (28 atoms, 240 k-points) on 16 vCPUs, summing to 3.0 h.", "phonopy, phonon spectrum and thermal properties from given force constants (14 atoms): 2 s on 4 vCPUs (Intel Xeon).", "phonopy, phonon density of states from given force constants (14 atoms): 2 s on 4 vCPUs (Intel Xeon).", "phonopy, phonon dispersion from given force constants (14 atoms): 1 s on 4 vCPUs (Intel Xeon).", "Together these used 48 vCPU-hours."]}}